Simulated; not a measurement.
{"formula": "Nb3Te", "space_group": "Pm-3n", "property": "core-level shift in X-ray photoemission", "of": {"line": "Nb 3d", "reference": "niobium, in space group 229"}, "method": {"name": "r²SCAN without spin–orbit coupling, with a core electron lifted to the Fermi level on one atom in a supercell of 32 atoms, and the valence electrons relaxed (ΔSCF). Our own script subtracts the reference crystal's result", "program": "VASP 6.6.1", "known_error": "In our tests on 43 lines of metals it missed the measured shifts by 0.3 eV on average, and Pd's and Pt's in intermetallics were about 0.6 too high."}, "notes": ["A positive shift is a higher binding energy than the reference's. The initial-state part is from the level's depth in the ground state, and the screening part is positive where the hole is screened less well than in the reference. Satellites, vibrations and surfaces are left out.", "The level's depth is from the crystal's own cell, and the screening part from two runs of the supercell with the same settings, with the hole and without. There the hole's atom is a species of its own, and the others may have softer PAW files.", "The reference was calculated at its measured structure.", "The remaining notes are on the crystal's structure and ground state.", "The measured crystal that matches it was made under high pressure, and may be only metastable at normal pressure."], "structure": {"cell": {"a": 5.269}, "sites": [["Nb", "6c", 0.25, 0, 0.5], ["Te", "2a", 0, 0, 0]], "relaxed_in": "r²SCAN", "starting_structure": "a measured one from the Crystallography Open Database"}, "values": {"binding_energy_from_the_fermi_level_eV": 202.97, "binding_energy_shift_eV": 0.67, "initial_state_part_eV": 0.71, "screening_part_eV": -0.04, "counted_from": "the Fermi level", "reference_counted_from": "the Fermi level"}, "ground_state": {"method": "r²SCAN", "program": "our DFT code", "energy_above_hull_meV_per_atom": 29, "magnetic_order": "none"}, "run_times": {"this_property": ["VASP, r²SCAN ground state with its core levels, 2 runs: 19 s (1 atom, 23×23×23 k-mesh) and 84 s (8 atoms, 686 k-points) on 16 vCPUs (AMD EPYC).", "VASP, r²SCAN ΔSCF core-level binding energy from a ground state and a core-hole run, 2 runs (4×4×4 k-mesh): 6.5 min (32 atoms) and 7.2 min (27 atoms) on 16 vCPUs (AMD EPYC).", "Together these used 4.1 vCPU-hours.", "Its runs, timed or not, include those on its reference."]}}